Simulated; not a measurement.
{"formula": "Ti2FeGa2", "space_group": "I4_1/amd", "property": "Bader charges", "method": {"name": "r²SCAN, with Bader's analysis of the density", "program": "our DFT code", "known_error": "In our tests on over 100 crystals, our DFT code's and VASP's mean charges of an element differed by 0.01 e in the median, and by about 0.3 e at most, in perchlorates, where our DFT code's match a calculation with all the electrons."}, "notes": ["A Bader charge is not an oxidation state: in a salt it's usually smaller, and in an alloy it also counts how the atoms share the space.", "Our own script averages the atoms' charges, and gives any maximum of the density on a bond between two like atoms of a non-metal or metalloid to those atoms.", "Electrons between the atoms, as in an electride, count as an atom's unless the density has a maximum there.", "The remaining notes are on the crystal's structure and ground state.", "r²SCAN puts the magnetic metals Cr, Fe and Co too low in energy beside many of their compounds, so one that has been made can seem unstable, most of all where that element is among its competing phases."], "caution": "The crystal's structure or ground state is in some doubt; see the notes after the results.", "structure": {"origin_choice": 2, "cell": {"a": 4.084, "c": 18.213}, "sites": [["Ti", "8e", 0, 0.25, 0.0543], ["Fe", "4a", 0, 0.75, 0.125], ["Ga", "8e", 0, 0.25, 0.2007]], "relaxed_in": "r²SCAN", "starting_structure": "a calculated one from the Alexandria database"}, "values": {"mean_charges_e": {"Ti": 1.23, "Fe": -1.02, "Ga": -0.72}, "mean_basin_volumes_Å3": {"Ti": 11.1, "Fe": 16.0, "Ga": 18.9}}, "ground_state": {"method": "r²SCAN", "program": "our DFT code", "energy_above_hull_meV_per_atom": 75, "magnetic_order": "ferrimagnetic", "kind_of_order_is_decided_in_this_method": false}, "notes_on_the_results": {"notes": ["The remaining notes are on the crystal's structure and ground state.", "The magnetic order is undecided, since the lowest states are too close to rank with confidence. DFT often gives a metal weak moments that the real one lacks, so this one's may not be real."]}, "run_times": {"this_property": ["Our DFT code, r²SCAN single point with Bader charges (10 atoms, 576 k-points, spin-polarised): 2.4 min on 4 vCPUs (AMD EPYC)."]}}